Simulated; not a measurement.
{"material": "amorphous SiO₂/largely crystalline HfO₂ with an oxide layer of 75% Th and 25% Ba", "family": "dipole layers between amorphous silica and largely crystalline hafnia", "design": {"dopant": "Th", "codopant": "Ba", "share": 25}, "added_cations_1e14_per_cm2": {"Ba": 1.81, "Th": 5.44}, "method": "Learned potentials made this structure. NEP89 quenched the two films, and PET-MAD relaxed them, and then, with every mass set to 25 u, melted the middle of the stack at 5000 K, held it at 3200 K for 4.5 ps, cooled it to 1400 K in 9 ps and then to 100 K, and relaxed it. r²SCAN at 500 eV (PAW, Γ point, dipole correction) then relaxed it for up to 12 steps, towards 0.12 eV/Å. Atoms tagged 0 stayed where the potentials put them, and those tagged 2 moved as one body. The undoped stacks' and crystalline oxides' values were calculated beforehand in the DFT code, with the same PAW files. A threshold shift is the vacuum step of a blank, which is the same stack with a layer of HfO₂, less this stack's.", "check_against_measurements": "This method missed its check: for six elements, differences between mean shifts were 0.32 V off, where 0.25 was allowed and predicting no change gives 0.44. That supports a large change's direction, and not its size. The other quantities are unchecked. No measured shift was compared for Ba. No measured shift was compared for Th.", "limits": "There is no silicon channel, gate metal or fixed charge, and the layer was put at the interface by hand. The potentials have no explicit long-range electrostatics. PET-MAD's energies favour large dipoles more than r²SCAN's do, so it probably exaggerates differences between layers. The slab's free faces can set its gap. The melt's height is fixed by an assumed volume for each oxide, which the added thickness mostly repeats.", "note": "This is one small glass. Its step scatters from glass to glass by 0.6 to 1.2 V, depending on the layer, so only the mean of many is a prediction. A state's shares are as the DFT code divides it among the atoms, and another division would give other shares.", "zero_of_the_shifts": "The blank only adds HfO₂ to HfO₂, which should shift nothing, yet its vacuum step lies 0.26 ± 0.05 V from that of the stack with no layer, for an unknown cause. So the zero of these shifts is unsure by about that much, and those from the blank were mostly more negative than the measured ones.", "threshold_shift_of_all_cells_V": {"mean": -0.793, "standard_error": 0.072, "cells": 128, "mean_from_the_stack_with_no_layer": -0.529}, "r2SCAN": {"vacuum_step_hafnia_less_silica_eV": -1.477, "slab_gap_eV": 4.102, "highest_filled_state_shares": {"Si": 0.03, "O": 0.94, "Hf": 0.0, "Th": 0.01, "Ba": 0.02}, "lowest_empty_state_shares": {"Si": 0.0, "O": 0.42, "Hf": 0.55, "Th": 0.03, "Ba": 0.0}, "threshold_shift_V": -0.031, "largest_force_left_eV_per_angstrom": 0.096, "dopants": {"Ba": {"effective_coordination_number": 5.29, "oxygen_bond_angstrom": 2.757, "share_of_its_oxygens_on_Si": 0.77, "share_of_its_oxygens_on_Hf": 0.15}, "Th": {"effective_coordination_number": 5.99, "oxygen_bond_angstrom": 2.353, "share_of_its_oxygens_on_Si": 0.55, "share_of_its_oxygens_on_Hf": 0.48}}, "Si_O_Si_bridges": 39, "oxygens_on_one_Si": 18, "O_O_bonds": 0}, "structure_from_the_learned_potentials": {"cell_angstrom": [10.5, 10.5, 30.0], "elements": "Si O O O O O O Si O Si O O Si O Si Si O O O O O O O Si O Si Si Si O Si O O Si O Si O O O Si Si O O O O O O Si Si O O O O O O Si Si O O O O O Si Si O O O O Si O Si O Si O Hf Hf O Hf Hf Hf O O Hf Hf O O Hf Hf O Hf O O O O O O O Hf O Hf Hf O O O Hf O O O O O O Hf O O Hf O O O Hf O O O Hf O O O Hf O Hf O O O O O O O Hf Hf O Hf Hf O O O O Th O O O O Th O Th O Th O O O O Th O Th O O O Ba Ba", "tags": "0001010101010001011001101010100111000001011010011110001100101100101111101222212122212212112121222111122122112211111112222221122111212121122121111111111111111111111111", "positions_angstrom": [[4.192, 7.309, 6.342], [10.113, 2.678, 7.018], [5.676, 0.878, 5.22], [4.062, 5.277, 12.425], [7.445, 2.252, 6.726], [5.461, 0.236, 14.522], [2.158, 2.069, 6.497], [5.755, 9.933, 11.056], [2.629, 6.923, 6.115], [7.283, 1.842, 17.94], [1.363, 6.406, 8.443], [2.207, 6.033, 10.82], [7.486, 5.762, 8.677], [6.693, 7.176, 8.564], [5.198, 10.013, 6.04], [8.395, 0.288, 9.837], [8.448, 8.192, 6.476], [7.697, 5.185, 10.154], [0.186, 7.818, 10.347], [10.499, 6.681, 6.075], [5.989, 3.708, 5.353], [3.571, 3.692, 10.288], [1.828, 9.741, 10.839], [3.377, 1.341, 7.293], [0.683, 0.271, 15.409], [1.363, 6.176, 6.815], [2.774, 0.33, 11.598], [5.959, 2.256, 6.103], [6.484, 9.508, 12.452], [1.162, 3.162, 7.179], [6.44, 9.789, 7.061], [9.011, 3.491, 11.836], [0.861, 6.378, 9.969], [9.662, 10.383, 10.833], [8.837, 1.728, 7.323], [5.156, 6.067, 5.983], [8.263, 9.516, 8.879], [6.666, 4.734, 7.723], [5.213, 7.354, 9.18], [0.239, 6.841, 16.23], [4.788, 8.552, 5.436], [4.435, 5.311, 14.989], [4.712, 6.051, 9.976], [4.737, 2.256, 7.203], [6.906, 0.446, 10.473], [1.644, 3.34, 8.734], [6.424, 5.077, 6.129], [6.863, 10.374, 13.794], [7.523, 9.222, 14.81], [6.112, 6.619, 13.374], [3.689, 7.636, 13.908], [8.926, 6.031, 7.993], [8.643, 1.626, 8.931], [3.774, 10.405, 6.709], [4.562, 6.276, 13.654], [8.972, 4.926, 11.178], [4.245, 7.67, 7.94], [7.83, 5.786, 5.628], [5.355, 8.635, 10.186], [1.404, 4.589, 6.492], [0.24, 8.972, 12.788], [0.326, 9.186, 11.195], [8.938, 6.659, 6.483], [8.978, 0.225, 6.711], [2.525, 0.234, 13.17], [2.813, 1.052, 8.79], [10.315, 5.208, 10.281], [2.588, 2.488, 9.732], [2.12, 1.79, 11.128], [3.622, 5.239, 10.869], [8.916, 6.085, 12.324], [8.029, 9.513, 7.269], [1.818, 6.75, 15.925], [9.386, 1.432, 24.353], [4.139, 9.265, 23.252], [0.64, 7.826, 24.776], [5.887, 1.43, 24.353], [0.781, 2.96, 19.093], [9.386, 6.681, 24.352], [4.125, 9.557, 21.127], [2.388, 8.149, 22.959], [7.636, 9.268, 23.255], [2.388, 6.678, 24.349], [4.102, 4.198, 21.03], [0.634, 5.386, 24.718], [0.638, 4.015, 23.25], [9.436, 5.319, 20.664], [7.632, 5.388, 24.725], [2.465, 0.407, 20.658], [0.886, 9.458, 21.069], [7.638, 2.58, 24.779], [9.782, 5.645, 15.648], [5.888, 2.901, 22.964], [0.619, 9.488, 17.574], [7.639, 7.829, 24.78], [4.137, 7.826, 24.778], [7.636, 4.018, 23.253], [2.496, 7.028, 19.005], [7.566, 8.434, 19.323], [5.943, 0.552, 20.675], [7.542, 9.516, 21.093], [2.388, 2.898, 22.958], [4.135, 2.577, 24.778], [4.193, 8.195, 19.56], [7.633, 0.139, 24.728], [9.376, 0.179, 22.768], [7.692, 8.638, 17.338], [9.427, 9.252, 19.419], [0.64, 2.577, 24.777], [2.383, 0.174, 22.767], [2.299, 5.633, 20.623], [6.028, 7.353, 20.004], [3.956, 6.738, 20.997], [1.892, 0.466, 17.292], [0.487, 1.96, 17.419], [3.315, 10.095, 16.199], [7.646, 1.541, 21.012], [0.638, 9.265, 23.251], [9.386, 8.153, 22.964], [5.883, 0.178, 22.768], [0.634, 0.136, 24.72], [4.137, 4.016, 23.251], [2.384, 5.424, 22.766], [0.697, 4.178, 21.097], [7.556, 4.568, 21.105], [5.888, 6.678, 24.352], [5.882, 5.427, 22.766], [5.73, 5.514, 20.69], [0.516, 1.46, 20.425], [0.493, 6.703, 20.606], [4.138, 0.135, 24.723], [2.364, 4.336, 18.978], [5.888, 8.151, 22.964], [4.199, 1.586, 20.75], [9.375, 5.428, 22.767], [4.218, 3.059, 19.144], [9.214, 0.44, 20.634], [9.387, 2.902, 22.964], [2.388, 1.429, 24.35], [0.793, 8.305, 19.294], [4.137, 5.384, 24.722], [10.391, 6.911, 17.807], [5.773, 9.719, 18.998], [2.589, 1.696, 18.879], [9.231, 10.164, 16.476], [6.899, 0.798, 16.733], [8.359, 6.552, 19.451], [2.581, 9.636, 19.047], [7.504, 3.239, 17.159], [3.62, 5.613, 17.037], [6.006, 1.983, 18.964], [1.918, 9.001, 14.437], [8.582, 1.094, 18.585], [5.561, 9.414, 16.44], [9.662, 4.166, 18.983], [10.161, 8.159, 15.402], [4.365, 0.264, 11.262], [5.271, 4.888, 18.82], [8.301, 5.337, 17.425], [4.059, 3.354, 17.106], [8.15, 7.0, 14.085], [7.119, 6.176, 15.878], [4.645, 7.636, 17.545], [7.89, 1.097, 13.793], [5.718, 2.862, 15.02], [10.214, 1.805, 12.971]]}, "structure_after_r2SCAN": {"cell_angstrom": [10.5, 10.5, 30.0], "elements": "Si O O O O O O Si O Si O O Si O Si Si O O O O O O O Si O Si Si Si O Si O O Si O Si O O O Si Si O O O O O O Si Si O O O O O O Si Si O O O O O Si Si O O O O Si O Si O Si O Hf Hf O Hf Hf Hf O O Hf Hf O O Hf Hf O Hf O O O O O O O Hf O Hf Hf O O O Hf O O O O O O Hf O O Hf O O O Hf O O O Hf O O O Hf O Hf O O O O O O O Hf Hf O Hf Hf O O O O Th O O O O Th O Th O Th O O O O Th O Th O O O Ba Ba", "tags": "0001010101010001011001101010100111000001011010011110001100101100101111101222212122212212112121222111122122112211111112222221122111212121122121111111111111111111111111", "positions_angstrom": [[4.192, 7.309, 6.342], [10.113, 2.678, 7.018], [5.676, 0.878, 5.22], [3.92, 5.108, 12.413], [7.445, 2.252, 6.726], [5.248, 0.148, 14.56], [2.158, 2.069, 6.497], [5.685, 9.941, 11.06], [2.629, 6.923, 6.115], [6.888, 1.536, 18.087], [1.363, 6.406, 8.443], [2.181, 5.996, 10.79], [7.486, 5.762, 8.677], [6.693, 7.176, 8.564], [5.198, 10.013, 6.04], [8.338, 0.299, 9.83], [8.448, 8.192, 6.476], [7.68, 5.133, 10.132], [0.135, 7.789, 10.309], [10.499, 6.681, 6.075], [5.989, 3.708, 5.353], [3.596, 3.656, 10.229], [1.74, 9.736, 10.822], [3.377, 1.341, 7.293], [0.377, 0.069, 15.455], [1.363, 6.176, 6.815], [2.675, 0.308, 11.625], [5.959, 2.256, 6.103], [6.402, 9.511, 12.456], [1.162, 3.162, 7.179], [6.44, 9.789, 7.061], [8.978, 3.346, 11.767], [0.824, 6.343, 9.962], [9.597, 10.379, 10.827], [8.837, 1.728, 7.323], [5.156, 6.067, 5.983], [8.263, 9.516, 8.879], [6.666, 4.734, 7.723], [5.213, 7.354, 9.18], [-0.101, 6.724, 16.242], [4.788, 8.552, 5.436], [3.972, 5.217, 15.03], [4.7, 6.059, 10.001], [4.737, 2.256, 7.203], [6.841, 0.444, 10.459], [1.644, 3.34, 8.734], [6.424, 5.077, 6.129], [6.637, 10.127, 13.94], [7.024, 8.827, 14.901], [5.733, 6.593, 13.503], [3.255, 7.455, 13.77], [8.926, 6.031, 7.993], [8.643, 1.626, 8.931], [3.774, 10.405, 6.709], [4.199, 6.131, 13.678], [8.924, 4.816, 11.179], [4.245, 7.67, 7.94], [7.83, 5.786, 5.628], [5.331, 8.646, 10.17], [1.404, 4.589, 6.492], [0.089, 8.934, 12.73], [0.24, 9.162, 11.148], [8.938, 6.659, 6.483], [8.978, 0.225, 6.711], [2.331, 0.183, 13.182], [2.813, 1.052, 8.79], [10.281, 5.185, 10.327], [2.575, 2.466, 9.729], [2.086, 1.785, 11.128], [3.591, 5.193, 10.828], [8.745, 5.914, 12.377], [8.029, 9.513, 7.269], [1.486, 6.703, 15.976], [8.929, 1.122, 24.422], [3.681, 8.955, 23.321], [0.182, 7.516, 24.846], [5.43, 1.12, 24.423], [0.361, 2.663, 19.186], [8.929, 6.371, 24.421], [3.679, 9.245, 21.195], [1.931, 7.839, 23.029], [7.179, 8.958, 23.324], [1.93, 6.368, 24.418], [3.664, 3.894, 21.103], [0.177, 5.076, 24.788], [0.18, 3.705, 23.32], [8.994, 5.04, 20.726], [7.175, 5.078, 24.794], [2.018, 0.095, 20.718], [0.488, 9.148, 21.145], [7.181, 2.27, 24.848], [9.527, 5.468, 15.667], [5.43, 2.591, 23.033], [0.05, 9.408, 17.735], [7.181, 7.52, 24.849], [3.679, 7.517, 24.847], [7.178, 3.708, 23.322], [2.079, 6.726, 19.069], [7.134, 8.119, 19.354], [5.493, 0.24, 20.752], [7.044, 9.206, 21.154], [1.93, 2.588, 23.027], [3.678, 2.267, 24.847], [3.763, 7.895, 19.629], [7.175, -0.171, 24.797], [8.918, -0.131, 22.837], [7.276, 8.333, 17.372], [8.98, 8.833, 19.653], [0.182, 2.267, 24.846], [1.925, -0.136, 22.836], [1.85, 5.345, 20.698], [5.598, 7.049, 20.068], [3.519, 6.44, 21.074], [1.43, 0.239, 17.321], [0.074, 1.791, 17.45], [2.915, 9.836, 16.261], [7.196, 1.223, 21.099], [0.18, 8.955, 23.32], [8.929, 7.843, 23.033], [5.425, -0.132, 22.837], [0.177, -0.174, 24.79], [3.68, 3.706, 23.32], [1.926, 5.114, 22.835], [0.241, 3.882, 21.174], [7.113, 4.281, 21.176], [5.43, 6.368, 24.422], [5.424, 5.117, 22.835], [5.29, 5.216, 20.749], [0.072, 1.148, 20.498], [0.05, 6.41, 20.634], [3.68, -0.174, 24.792], [1.92, 4.045, 19.059], [5.431, 7.841, 23.033], [3.744, 1.28, 20.813], [8.918, 5.118, 22.836], [3.774, 2.767, 19.211], [8.764, 0.114, 20.708], [8.93, 2.592, 23.033], [1.93, 1.119, 24.42], [0.361, 8.051, 19.335], [3.68, 5.075, 24.791], [10.016, 6.747, 17.814], [5.322, 9.424, 19.041], [2.144, 1.413, 18.942], [8.793, 9.974, 16.352], [6.495, 0.538, 16.851], [7.918, 6.216, 19.449], [2.145, 9.332, 19.091], [7.171, 2.939, 17.349], [3.166, 5.376, 17.133], [5.572, 1.691, 19.056], [1.634, 8.87, 14.403], [8.172, 0.744, 18.706], [5.137, 9.206, 16.542], [9.274, 3.916, 19.037], [9.772, 7.996, 15.387], [4.274, 0.228, 11.3], [4.781, 4.618, 18.885], [8.039, 5.017, 17.438], [3.622, 3.097, 17.159], [7.798, 6.644, 14.149], [6.852, 5.253, 15.648], [4.246, 7.346, 17.581], [7.939, 0.569, 14.221], [5.395, 2.806, 15.217], [10.117, 1.617, 13.022]]}, "run_times": ["melt and quench of 2 cells with the learned potential PET-MAD, 64 runs (166 atoms): 2,287 to 4,981 s each on 4 vCPUs (AMD EPYC, Intel Xeon).", "r²SCAN relaxation, 128 runs (166 atoms): 161 to 1,592 s each on 16 vCPUs (AMD EPYC, Intel Xeon).", "HSE06 single point, 4 runs (166 atoms): 442 to 631 s each on 16 vCPUs (AMD EPYC)."]}